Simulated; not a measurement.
{"formula": "La2Pt3Sn", "space_group": "P6_3/mmc", "property": "Mössbauer parameters", "of": {"nucleus": "119Sn"}, "method": {"name": "r²SCAN", "program": "dft", "known_error": "In our tests its isomer shifts missed 27 measured ones by 0.12 mm/s on average, and its splittings were typically a quarter off, and too large for tin(II)."}, "notes": ["The parameters are for atoms at rest. Velocities are for the γ ray of 23.87 keV. The splitting has the sign of eQVzz, for the excited level's tabulated quadrupole moment Q of −132 mb (Stone, IAEA, INDC(NDS)-0833, 2021).", "The isomer shift is against CaSnO₃ or SnO₂, from the density at the nucleus by a straight line that is fitted to the measured shifts of 27 sites. How well it ranks similar crystals hasn't been tested.", "Spin–orbit coupling is left out, which can move the gradients at and beside Pt and Sn. In our tests it moved some heavy elements' by next to nothing, and Bi's in Bi₂Se₃ by over half."], "structure": {"cell": {"a": 4.537, "c": 16.364}, "sites": [["La", "4e", 0, 0, 0.1191], ["Pt", "2c", "1/3", "2/3", 0.25], ["Pt", "4f", "1/3", "2/3", 0.5011], ["Sn", "2d", "1/3", "2/3", 0.75]], "relaxed_in": "r²SCAN", "starting_structure": "a calculated one from the Alexandria database"}, "values": {"sites": {"Sn": {"isomer_shift_mm_per_s": 1.74, "quadrupole_splitting_mm_per_s": -0.84, "Vzz_1e21_V_per_m2": 10.1, "asymmetry": 0, "Vzz_axis": "along c"}}}, "ground_state": {"method": "r²SCAN", "program": "dft", "energy_above_hull_meV_per_atom": 77, "magnetic_order": "none"}, "notes_on_the_results": {"notes": ["At Sn, a coarser mesh of k-points changes the quadrupole splitting by 0.05 mm/s.", "By Löwdin's projections, Sn's valence shell holds 1.38 s and 3.05 p electrons, of which the p orbital along the axis of Vzz holds 1.01 electrons, and the two across it 1.02 each on average. These counts move charge from anions to cations, so they compare only between sites with like neighbours, and to about 0.03 electron. In our tests an imbalance of under 0.2 electron followed the gradient poorly. In a few test crystals an s electron was worth about +3.6 mm/s of shift, and a p electron −0.4."]}, "run_times": {"this_property": ["r²SCAN single point with electric field gradients (12 atoms, 784 k-points): 13 s on 16 vCPUs (Intel Xeon).", "r²SCAN single point with electric field gradients (12 atoms, 363 k-points): 31 s on 4 vCPUs (Intel Xeon).", "r²SCAN single point (12 atoms, 363 k-points): 43 s on 4 vCPUs (Intel Xeon).", "Together these used 8.4 vCPU-minutes."]}}